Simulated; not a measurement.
{"formula": "Zn2In2O5", "space_group": "R3m", "property": "infrared spectrum", "method": {"name": "r²SCAN, from the harmonic vibrations at Γ and the Born charges", "program": "dft", "known_error": "In our tests of r²SCAN on 200 measured infrared and Raman lines of 41 crystals, half of the frequencies were within 1.6% and nine in ten within 7%, soft ones worst, but no intensity was compared with a measurement."}, "notes": ["By symmetry, the optical modes are 8A1 + 8E, seen in both Raman and infrared spectra.", "Only a few kinds of bond are examined in naming a mode's motion, so it may also stretch others.", "The lines are at their harmonic, transverse frequencies. Stability away from Γ wasn't calculated. Intensities are areas, averaged over directions and for a mole of the formula as it's written. A relative one has the largest as 100. Brackets give the direction of the field that is absorbed. Only the main shares of the kinetic energy are given.", "The remaining notes are on the crystal's structure and ground state.", "The gap of an oxide of Zn, Cd, In or tetravalent Sn in r²SCAN is often half the real one."], "structure": {"cell": {"a": 3.433, "c": 34.108}, "sites": [["Zn", "3a", 0, 0, 0], ["Zn", "3a", 0, 0, 0.1592], ["In", "3a", 0, 0, 0.4132], ["In", "3a", 0, 0, 0.5793], ["O", "3a", 0, 0, 0.0805], ["O", "3a", 0, 0, 0.2165], ["O", "3a", 0, 0, 0.3495], ["O", "3a", 0, 0, 0.4772], ["O", "3a", 0, 0, 0.9429]], "relaxed_in": "r²SCAN", "starting_structure": "a calculated one from the Alexandria database"}, "values": {"infrared_active_lines": 16, "strongest_line_cm-1": 305, "its_intensity_km_per_mol": 2114, "total_intensity_km_per_mol": 5120, "highest_polar_longitudinal_frequency_cm-1": 728, "lines": [{"frequency_cm-1": 61, "symmetry": "E (⊥ c)", "relative_intensity": 0, "raman_active": true, "kinetic_energy": "In 78%"}, {"frequency_cm-1": 82, "symmetry": "E (⊥ c)", "relative_intensity": 0, "raman_active": true, "kinetic_energy": "Zn 87%"}, {"frequency_cm-1": 105, "symmetry": "E (⊥ c)", "relative_intensity": 0, "raman_active": true, "kinetic_energy": "Zn 52%, In 40%"}, {"frequency_cm-1": 112, "symmetry": "A1 (∥ c)", "relative_intensity": 11, "raman_active": true, "kinetic_energy": "In 52%, O 42%"}, {"frequency_cm-1": 187, "symmetry": "A1 (∥ c)", "relative_intensity": 0, "raman_active": true, "kinetic_energy": "Zn 89%"}, {"frequency_cm-1": 206, "symmetry": "A1 (∥ c)", "relative_intensity": 20, "raman_active": true, "kinetic_energy": "O 49%, In 41%"}, {"frequency_cm-1": 246, "symmetry": "A1 (∥ c)", "relative_intensity": 3, "raman_active": true, "kinetic_energy": "Zn 47%, In 45%"}, {"frequency_cm-1": 305, "symmetry": "E (⊥ c)", "relative_intensity": 100, "raman_active": true, "kinetic_energy": "O 83%", "motion": "stretches In–O"}, {"frequency_cm-1": 320, "symmetry": "E (⊥ c)", "relative_intensity": 15, "raman_active": true, "kinetic_energy": "O 89%", "motion": "stretches Zn–O and In–O"}, {"frequency_cm-1": 336, "symmetry": "E (⊥ c)", "relative_intensity": 13, "raman_active": true, "kinetic_energy": "O 91%", "motion": "stretches Zn–O"}, {"frequency_cm-1": 346, "symmetry": "E (⊥ c)", "relative_intensity": 2, "raman_active": true, "kinetic_energy": "O 94%", "motion": "stretches Zn–O and In–O"}, {"frequency_cm-1": 433, "symmetry": "A1 (∥ c)", "relative_intensity": 40, "raman_active": true, "kinetic_energy": "O 91%", "motion": "stretches In–O"}, {"frequency_cm-1": 514, "symmetry": "A1 (∥ c)", "relative_intensity": 0, "raman_active": true, "kinetic_energy": "O 96%", "motion": "stretches In–O"}, {"frequency_cm-1": 576, "symmetry": "A1 (∥ c)", "relative_intensity": 4, "raman_active": true, "kinetic_energy": "O 92%", "motion": "stretches In–O and Zn–O"}, {"frequency_cm-1": 618, "symmetry": "A1 (∥ c)", "relative_intensity": 0, "raman_active": true, "kinetic_energy": "O 93%", "motion": "stretches Zn–O"}, {"frequency_cm-1": 693, "symmetry": "E (⊥ c)", "relative_intensity": 33, "raman_active": true, "kinetic_energy": "O 89%", "motion": "stretches In–O"}]}, "ground_state": {"method": "r²SCAN", "program": "dft", "energy_above_hull_meV_per_atom": 94, "magnetic_order": "none"}, "notes_on_the_results": {"notes": ["The Born charges, as means over directions and each element's atoms, are 2.21 for Zn, 3.13 for In and −2.13 for O. A line's dipole needn't follow from the mean Born charges, since their principal values run from 2.50 to 3.60 for In."]}, "run_times": {"this_property": ["r²SCAN DFPT Γ-point phonons, permittivity and Born charges with their ground state (9 atoms, 200 k-points, further k-points of its own for the field's response): 5.8 min on 4 vCPUs (Intel Xeon Platinum 8259CL)."]}}